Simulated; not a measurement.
{"step": "Ni(CH2CHCH2)(Cp)* → Ni(CH2CHCH2)* + (Cp)*", "covered_by": "N(CH3)2*, 3 in the cell, or 2.6 a nm²", "abbreviations": {"Cp": "cyclopentadienyl, C5H5"}, "face": "NiSi(111)", "about": "Part of a network of reactions for the thermal atomic layer deposition of NiSi on itself. The slab was cut from the crystal at rev-vdW-DF2's lattice (a = 5.156, b = 3.364, c = 5.600 Å), and is 8.2 Å thick, with its lowest 57% of atoms held and Ni and Si outermost. In rev-vdW-DF2 it had the lowest surface energy, by only 1 to 3%, of 39 endings of 9 low-index faces that aren't polar, each in its smallest cell, at chemical potentials midway between those of the film's equilibria with its two neighbouring solids. In rev-vdW-DF2's tests of this slab with Cl, CO and an adatom, a finer k-mesh than the energies' moved an energy of adsorption by up to 0.01 eV (0.8%), a wider cell (where the site was the same) by 0.009 eV (0.7%), and more held layers by 0.03 eV (2.3%), where the percentages are of those energies' mean size.", "method": "Plane-wave PAW DFT in our DFT code. rev-vdW-DF2 made the structures and vibrations, from starts that learned potentials proposed, and r²SCAN+rVV10, optB88-vdW and RPBE are single points on those structures. optB88-vdW is close kin to rev-vdW-DF2, so their agreement shows little. RPBE has no dispersion, so it binds large fragments too weakly, to the slab and to each other. A star marks what is adsorbed. Energies are electronic, with no zero-point energy unless they say so. PET-MAD ran with D3 dispersion. The slab is Ni42Si48, with its lowest 51 atoms held, in a cell of 1.16 nm² by 27.5 Å, with a dipole correction. Its k-mesh is 2×2 shifted for structures and 3×3 shifted for energies, which are extrapolated from a Gaussian smearing of 0.2 eV. Each energy had a search for lower electronic states. rev-vdW-DF2's also tested for a magnet, and the other methods have spin only where it found one. In a bond or a structure the slab's atoms are marked (s) and the layer's (l), and z is from the slab's highest atom under the layer alone. Atoms count as bonded within 1.22 times the sum of their covalent radii plus 0.1 Å, and hollows of different stacking aren't told apart. Wavenumbers are with the slab held still, so by the reduced mass the stretch of a bond to one of its atoms is too low, by up to about half where that atom is much the lighter. The layer is held still too, so the stretch of a heavy atom's bond to one of its light atoms can be several times too low. The layer's copies are spectators, and whatever the equation names is added to them. Every structure has that same count, which stay whole on the slab but are arranged anew, and its energy is taken against the layer alone, as its own search arranged it, which needn't be the lowest way. What is added can squeeze the spectators into the rest of a small cell, which can cost more than on a wide face at this coverage. Only a metal atom that is added, bare or in a complex, may bond to spectators, and not if one of its ligands is their like. Any other bond to one counts as another species, and so as another step. Whether such a layer would form, or last at a process's temperature, isn't tested here. Each reactant and product is at its lowest found, in a cell of its own with the whole layer. But Ni(CH2CHCH2)(Cp)* was sought by landing the free molecule, so a lower form may lie behind a barrier. A path may pass through such a form, and the values still count from the given one.", "the_layer_alone_in_rev-vdW-DF2": {"copies_by_their_bonds": {"N to 1 Si": 3}}, "search": "The learned potential PET-MAD began 32 scans, tried tops in 32 further arrangements of the spectators, and refined the lowest. A further search put DFT's top on the clean face among the spectators. DFT tried only the lowest few paths, and a lower one may exist. Moves between sites, of the spectators too, are taken to be faster than the step.", "known_errors": ["Against 15 barriers of small molecules on Ru, Rh, Ir and NiAl, derived from measurements (three are those of functionals that match molecular beams, one of them RPBE), the mean absolute error was 0.41 eV (46% of the mean size) in rev-vdW-DF2, 0.50 (55%) in r²SCAN+rVV10, 0.35 (39%) in optB88-vdW and 0.16 (18%) in RPBE. On average rev-vdW-DF2 put the 7 from the gas 0.56 eV (77%) too low, the 5 splittings on the surface 0.29 eV (31%) too low and the 3 recombinations 0.28 eV (22%) too high. In rev-vdW-DF2, 29 differences between them of over 0.2 eV (0.87 on average) were 58% off, and 86% had the right sign. So rev-vdW-DF2 missed our pass mark (0.2 eV and 25%, with differences under 50% off and 85% right in sign). RPBE met it. Trends between faces are barely tested. No measured case had a halogen, a precursor or a large ligand, or was on Mo or a silicide.", "In all 26 whole reactions that were checked against tabulated enthalpies (of metal halides, carbonyls and RuO₄), all four methods put the way from the gaseous precursor to the film too far uphill, by a mean 1.6 to 1.9 eV a molecule (47% to 57% of the mean size). Their spread doesn't show this error, and how it's shared among the steps is unknown.", "That check is of clean faces. Among spectators only two values were checked, water's binding among O on Ru and CO's barrier to burning among O on Rh (with 0.44 of a layer, against the measured 0.5), and the mean absolute error was 0.18 eV (20% of the mean size) in rev-vdW-DF2, 0.33 (37%) in r²SCAN+rVV10, 0.18 (21%) in optB88-vdW and 0.27 (30%) in RPBE. These are too few for a pass.", "A lower arrangement may exist. A fragment that is no step's reactant has seldom had such a start.", "Of 161 random states and tops on covered faces, a search twice as long from another seed found one lower by over 0.1 eV for 29 (18%), by 1.12 eV at most, and only a higher one for 25. It found one for 1 of the 2 that had none.", "In 14 random cases with no spin in the narrower cells, VASP's r²SCAN+rVV10 gave the saddles' heights over their two ends within 0.008 eV of this program's on average (1.0% of their mean size), and 0.04 eV at worst."], "outcome": "The top is a saddle that was converged on DFT's forces, with a negative curvature along its mode. DFT relaxations from its two sides gave the structures before and after it. Those could stop at 0.05 eV/Å, so either may be a shelf and no true minimum.", "top_above_the_reactants_eV": {"covered": {"rev-vdW-DF2": 0.78, "r²SCAN+rVV10": 0.89, "optB88-vdW": 0.8, "RPBE": 0.74, "range": "0.15 eV, 19% of their mean size (0.11 eV without RPBE)"}, "clean": {"rev-vdW-DF2": 0.38, "r²SCAN+rVV10": 0.4, "optB88-vdW": 0.41, "RPBE": 0.43}}, "top_above_the_free_molecule_eV": {"covered": {"rev-vdW-DF2": -0.49, "r²SCAN+rVV10": -0.56, "optB88-vdW": -0.66, "RPBE": 1.78, "range": "2.44 eV, 280% of their mean size (0.17 eV without RPBE)", "signs": "differ, but only by RPBE's"}, "clean": {"rev-vdW-DF2": -1.54, "r²SCAN+rVV10": -1.75, "optB88-vdW": -1.63, "RPBE": -0.14}}, "rise_of_the_top_from_the_clean_face_eV": {"rev-vdW-DF2": 1.06, "r²SCAN+rVV10": 1.19, "optB88-vdW": 0.97, "RPBE": 1.92, "range": "0.95 eV, 74% of their mean size (0.22 eV without RPBE)", "signs": "agree"}, "rates": {"about": "By transition-state theory, at kT/h over the highest in free energy of the top and the two sides, with no tunnelling, diffusion or count of equivalent paths. Where two fragments meet, a constant is per site, and is to be multiplied by both coverages. The adsorbate's atoms vibrate harmonically on a rigid slab, with imaginary modes and those under 50 cm⁻¹ raised to that, which understates the entropy of what is loosely bound. They leave out the layer's own vibrations and the entropy of its arrangements. The products apart have no energy here, so no rise to them is counted.", "°C": [200, 300, 400], "forward": {"rev-vdW-DF2_zero_point_change_to_the_top_eV": -0.03, "rev-vdW-DF2_prefactor_over_the_top_at_300_°C_per_s": "4.1e+12", "log10_rate_constant_per_s": {"rev-vdW-DF2": [4.6, 6.0, 7.0], "r²SCAN+rVV10": [3.5, 5.1, 6.3], "optB88-vdW": [4.4, 5.9, 6.9], "RPBE": [5.1, 6.4, 7.4], "range": [1.6, 1.3, 1.1], "range_without_RPBE": [1.1, 0.9, 0.7]}}, "from_the_gas": {"about": "Of an ideal gas that is trapped at every collision, and then either leaves or takes this step, on 15 sites a nm². It assumes a free way to where the path begins, which may be a ready hole in the layer, so the real chance may be orders of magnitude lower.", "collisions_per_site_and_s_at_10_Pa": [6300.0, 5700.0, 5300.0], "log10_chance_per_collision_if_the_way_in_is_free": {"rev-vdW-DF2": [-0.8, -1.4, -1.9], "r²SCAN+rVV10": [-0.3, -0.9, -1.4], "optB88-vdW": [0.0, -0.3, -0.8], "RPBE": [-24.8, -21.3, -18.9], "range": [24.8, 21.0, 18.1], "range_without_RPBE": [0.8, 1.1, 1.1]}}}, "in_rev-vdW-DF2": {"apart": {"Ni(CH2CHCH2)(Cp)*": "Ni to 3 Si; C to 1 Si"}, "along_the_path": {"before": {"eV_against_the_top_on_the_structures_mesh": -0.06, "parting_Ni1–C12_Å": 2.24, "bonded": "Ni to 1 Ni and 2 Si; C to 1 Si"}, "top": {"eV_against_the_top_on_the_structures_mesh": 0.0, "parting_Ni1–C12_Å": 2.81, "bonded": "Ni to 1 Ni and 3 Si; C to 1 Si"}, "after": {"eV_against_the_top_on_the_structures_mesh": -0.05, "parting_Ni1–C12_Å": 3.69, "bonded": "Ni to 2 Ni and 3 Si; C to 1 Si"}}, "at_the_top": {"bonds_to_the_slab_Å": {"Ni1–Si(s)": [2.28, 2.28, 2.8], "Ni1–Ni(s)": [2.6], "C2–Si(s)": [1.96]}, "own_bonds_Å": {"Ni1–C5": 2.11, "C2–C5": 1.49, "Ni1–C7": 2.11, "C5–C7": 1.38, "C10–C12": 1.43, "C12–C14": 1.44, "C14–C16": 1.39, "C10–C18": 1.39, "C16–C18": 1.44}, "bader_charge_e": -1.04, "bader_charges_e": {"Ni1": 0.01, "C2": -0.6, "C5": -0.11, "C7": -0.13, "C10": -0.07, "C12": -0.14, "C14": -0.09, "C16": -0.08, "C18": -0.07}, "work_function_eV": {"the_layer_alone": 3.89, "with_it": 4.3}, "wavenumbers_cm-1": "41i 65 75 86 104 117 145 161 171 209 216 256 325 342 419 522 570 590 681 693 705 717 730 798 813 832 856 893 894 950 977 980 1022 1039 1055 1069 1118 1166 1247 1250 1289 1349 1362 1391 1396 1466 1510 2906 2928 3011 3026 3087 3098 3107 3114 3121 3133", "to_the_nearest_spectators_Å": ["H15–H(l) 2.11", "C10–H(l) 2.56", "Ni1–H(l) 2.84"], "structure_Å": "Ni1 0.00 0.00 0.96; C2 2.54 -0.27 1.95; H3 3.57 0.06 2.17; H4 2.26 -1.11 2.60; C5 1.57 0.85 2.09; H6 1.88 1.80 1.62; C7 0.41 0.87 2.83; H8 -0.14 1.81 2.93; H9 0.16 0.09 3.55; C10 -1.46 -1.47 3.92; H11 -2.45 -1.04 4.10; C12 -0.98 -2.00 2.68; H13 -1.63 -2.32 1.87; C14 0.34 -2.51 2.91; H15 0.95 -3.01 2.16; C16 0.67 -2.28 4.24; H17 1.60 -2.53 4.74; C18 -0.46 -1.64 4.87; H19 -0.51 -1.34 5.91; Si(s) -0.44 1.64 -0.56; Si(s) -0.73 -1.73 -0.34; Ni(s) -2.23 0.08 -0.38; Si(s) 2.53 -0.78 0.06; H(l) 2.64 -4.08 2.86; H(l) -3.28 -3.15 3.23; H(l) -2.52 0.54 2.16"}}, "notes": ["Ni(CH2CHCH2)(Cp)* is bound differently on the clean face (Ni to 1 Si; C to 1 Si), so the two faces' values are of unlike states.", "On the clean face, the reactants are still whole on both sides of the saddle, so it only changes how they're bound.", "The two faces' tops are bound in unlike ways, so their difference includes a change of path.", "In RPBE the reactant lies above the free molecule at this structure, so barriers and rates from that state mean little there."], "doubts": ["The barrier to getting through the layer from the gas has no estimate here, and may be what limits this step."], "run_times": ["a search for a fragment's layers with the learned potential PET-MAD (162 atoms): 6,460 s on 16 vCPUs (AMD EPYC).", "anneals by molecular dynamics, and relaxations with a learned potential, and not DFT (117 atoms): 95 s on one shared H100.", "relaxations with a learned potential, and not DFT (117 atoms): 3 s on one shared H100.", "rev-vdW-DF2 relaxation of a slab in our DFT code, 5 runs (117 atoms): 111 to 680 s each on 16 vCPUs (AMD EPYC, Intel Xeon).", "rev-vdW-DF2 single point on a slab in our DFT code, with a search for lower electronic states, 4 runs (117 to 136 atoms): 119 to 357 s each on 16 vCPUs (AMD EPYC, Intel Xeon).", "a search for a fragment's poses with the learned potential PET-MAD (109 atoms): 1,691 s on 16 vCPUs (AMD EPYC).", "a search for a step's saddles with the learned potential PET-MAD, 3 runs (109 to 136 atoms): 1,248 to 5,462 s each on 16 vCPUs (AMD EPYC, Intel Xeon).", "a search for a fragment's poses among spectators with the learned potential PET-MAD (136 atoms): 1,820 s on 16 vCPUs (Intel Xeon).", "rev-vdW-DF2 search for a saddle and its ends in our DFT code, with the learned potential PET-MAD choosing the steps (136 atoms): 1,741 s on 16 vCPUs (AMD EPYC).", "r²SCAN+rVV10 single point on a slab in our DFT code, with a search for lower electronic states, 2 runs (117 to 136 atoms): 160 to 267 s each on 16 vCPUs (AMD EPYC).", "optB88-vdW single point on a slab in our DFT code, with a search for lower electronic states, 2 runs (117 to 136 atoms): 54 to 151 s each on 16 vCPUs (AMD EPYC, Intel Xeon).", "RPBE single point on a slab in our DFT code, with a search for lower electronic states, 2 runs (117 to 136 atoms): 42 to 101 s each on 16 vCPUs (AMD EPYC, Intel Xeon).", "rev-vdW-DF2 force constants of an adsorbate by finite differences in our DFT code, 4 runs (136 atoms): 522 to 1,814 s each on 16 vCPUs (AMD EPYC, Intel Xeon)."]}